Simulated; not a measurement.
{"formula": "SrTcBr6", "space_group": "C2/m", "property": "band gap", "method": {"name": "HSE06, without phonons or spin–orbit coupling", "program": "dft", "known_error": "In our one test on a magnet of a 4d or 5d metal HSE06's gap was about 2 eV wider than the measured one, and in 44 magnetic insulators of 3d metals it missed by 0.7 eV on average."}, "notes": ["Whether the gap is direct is judged in the zone of the magnetic cell, which is twice as large as the crystal's primitive cell and folds its bands.", "The remaining notes are on the crystal's structure and ground state.", "r²SCAN+rVV10 can choose the wrong magnetic order, or give one to a crystal that really has none."], "values": {"band_gap_eV": 2.5, "gap_type": "indirect", "least_direct_gap_eV": 2.56}, "structure": {"cell": {"a": 7.127, "b": 11.078, "c": 6.644, "beta": 105.92}, "sites": [["Sr", "2a", 0, 0, 0], ["Tc", "2d", 0, 0.5, 0.5], ["Br", "4i", 0.2455, 0, 0.6934], ["Br", "8j", 0.1837, 0.3356, 0.738]], "relaxed_in": "r²SCAN+rVV10", "starting_structure": "a calculated one from the Alexandria database"}, "ground_state": {"method": "r²SCAN+rVV10", "program": "dft", "energy_above_hull_meV_per_atom": 62, "band_gap_eV": 1.64, "magnetic_order": "antiferromagnetic"}, "run_times": {"this_property": ["HSE06 single point with band energies (16 atoms, 18 k-points, bands at 5 k-points, spin-polarised): 74 s on 16 vCPUs (Intel Xeon)."]}}